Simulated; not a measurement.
{"formula": "Li2Co3O6", "space_group": "Cc", "property": "orbital make-up of the electronic states", "method": {"name": "r²SCAN+U (U = 2.3 eV on Co), with Löwdin's projections of the states", "program": "our DFT code", "known_error": "In our tests on eleven compounds of Cr to Ni, VASP's U, which acts on other orbitals than our DFT code's, gave the d states 1 to 9 points more of the valence edge, in one made the lowest empty state another band's, and moved the d states' centre up by up to 0.4 eV and the anion's p down by up to 0.6 in the five where those were compared, while another choice of orbitals often changes a share by 10 to 60% of itself."}, "notes": ["Our DFT code projects the states on free atoms' orbitals, made orthogonal by Löwdin's method, and our own script averages over energy, so counts and shares are approximate.", "A shell's centre is the mean energy of the middle 80% of its filled states, over all its element's atoms, and its marks are the means around their 10% and 90% points. Its count includes its share of the bonds, so a formally empty shell has one too.", "What a shell has below the lowest energy that is counted, as in the 2s bands of N, O and F, is left out, so its count can be short.", "Energies are from the valence-band top, and states are counted down to −12 eV. A shell may have gaps between its marks, so its centre is a mean and needn't be a level. Weight in a distant band can pull a mark far out, and the centre too.", "The U lowers the filled states of the shell that it acts on and raises the empty ones, so these figures depend on its size.", "The shares of the highest filled and the lowest empty state are means over any states that are degenerate with them. Those within 0.3 eV can differ, since a flatter band nearby can outweigh that state.", "The rest of the states lies in shells that aren't named, such as most elements' outer s, or in no orbital, as between the atoms. Most metals' empty p shells aren't projected on, so their neighbours' counts and shares take in part of that weight.", "The remaining notes are on the crystal's structure and ground state.", "In our tests on oxides, the gap in r²SCAN with a U missed measured ones by 0.5 eV on average, and was about as often too wide as too narrow.", "r²SCAN+U can choose the wrong magnetic order, or give one to a crystal that really has none."], "caution": "The crystal's structure or ground state is in some doubt; see the notes after the results.", "structure": {"cell": {"a": 8.363, "b": 4.83, "c": 10.047, "beta": 106.26}, "sites": [["Li", "4a", 0, 0.0825, 0], ["Li", "4a", 0.167, 0.4109, 0.5031], ["Co", "4a", 0.0777, 0.418, 0.242], ["Co", "4a", 0.2486, 0.0826, 0.7497], ["Co", "4a", 0.4124, 0.4156, 0.2426], ["O", "4a", 0.0502, 0.2475, 0.6412], ["O", "4a", 0.1104, 0.0914, 0.3481], ["O", "4a", 0.2064, 0.2504, 0.1409], ["O", "4a", 0.2789, 0.4258, 0.8481], ["O", "4a", 0.3775, 0.2513, 0.6409], ["O", "4a", 0.4541, 0.0849, 0.349]], "relaxed_in": "r²SCAN+U (U = 2.3 eV on Co)", "starting_structure": "a calculated one from the Materials Project"}, "values": {"filled_shells": {"Co 3d": {"electrons_per_atom": 7.1, "centre_eV": -2.45, "lower_mark_eV": -5.6, "upper_mark_eV": -0.3}, "O 2p": {"electrons_per_atom": 5.0, "centre_eV": -3.2, "lower_mark_eV": -5.7, "upper_mark_eV": -0.7}}, "shares_within_0.3_eV_of_the_valence_band_top_percent": {"Co 3d": 58, "O 2p": 40, "the rest": 1}, "shares_within_0.3_eV_of_the_conduction_band_bottom_percent": {"Co 3d": 85, "O 2p": 14, "the rest": 1}, "shares_of_the_highest_filled_state_percent": {"Co 3d": 56, "O 2p": 43, "the rest": 1}, "shares_of_the_lowest_empty_state_percent": {"Co 3d": 85, "O 2p": 13, "the rest": 2}}, "ground_state": {"method": "r²SCAN+U", "program": "our DFT code", "energy_above_hull_meV_per_atom": 46, "magnetic_order": "antiferromagnetic"}, "notes_on_the_results": {"notes": ["The remaining notes are on the crystal's structure and ground state.", "Another structure of this formula, one built by analogy with a form of Li₂Ni₃O₆, in space group P-1, lies 14 meV per atom below the crystal.", "The electrons with a U may settle in several states, and this is the lowest that a search found in this cell."]}, "run_times": {"this_property": ["Our DFT code, r²SCAN+U single point with density of states (44 atoms, 45 k-points, 504-point k-mesh for the density of states, spin-polarised): 7.4 min on 16 vCPUs (AMD EPYC)."]}}